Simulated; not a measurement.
{"formula": "Tl3AsSe3", "space_group": "R3m", "property": "large polarons", "method": {"name": "r²SCAN+rVV10, by Fröhlich's model and Feynman's solution of it, from the band masses, the Born charges and the vibrations at Γ, with the response to a field in r²SCAN", "program": "dft", "known_error": "In our tests on six simple semiconductors and halides, the electrons' coupling lay within 20% of the value that follows from measurements in five (listed by Devreese, arXiv:cond-mat/0004497) and was half of it in CuCl (whose measured phonon we took from memory), and holes, edges of d or f bands and compounds of Pb, Bi or Po weren't tested."}, "notes": ["Spin–orbit coupling is left out. Where an edge is made of the levels of Tl or As or Se, other than s levels, it can change that carrier's mass severalfold, and the other values change with the mass.", "Masses are in electron masses, at the polar phonons' energy from each band edge, and α is the Fröhlich coupling. The model leaves out short-range forces, which can trap a carrier whatever its α.", "Here k is in the reciprocal vectors of the cell that is given.", "The remaining notes are on the crystal's structure and ground state.", "Without spin–orbit coupling, a narrow gap in r²SCAN+rVV10 of a compound of Sb, Te, Hg or Tl can be too wide as well as too narrow."], "caution": "Some of these results are doubtful; see the notes after them.", "structure": {"cell": {"a": 9.901, "c": 7.114}, "sites": [["Tl", "9b", 0.1287, 0.8713, 0], ["As", "3a", 0, 0, 0.5905], ["Se", "9b", 0.1257, 0.8743, 0.4427]], "relaxed_in": "r²SCAN+rVV10", "starting_structure": "a calculated one from the Materials Project"}, "values": {"electron_frohlich_coupling": 0.975, "electron_polaron_binding_meV": 13, "electron_polaron_mass_m_e": 0.36, "hole_frohlich_coupling": 1.25, "hole_polaron_binding_meV": 16, "hole_polaron_mass_m_e": 0.62, "mean_longitudinal_polar_phonon_meV": 13}, "ground_state": {"method": "r²SCAN+rVV10", "program": "dft", "energy_above_hull_meV_per_atom": 0, "magnetic_order": "none"}, "notes_on_the_results": {"notes": ["ε∞ is 10.55 and ε₀ is 23.9, and 1/ε∞ − 1/ε₀, as a mean over directions, is 0.0530. The longitudinal polar modes that screen most lie between 8 and 30 meV. One mean stands for them only roughly.", "Electrons, at the zone-boundary point k = (0, 1, 0.5): the conductivity mass is 0.30, and α uses ⟨√m⟩² = 0.30. Summed over the polar modes, α is 0.98, and with a mean phonon of 13 meV the length √(ħ/2mω) is 31.5 Å. The polaron is bound by 12.6 meV, and its mass is 0.36.", "Holes, at the zone-boundary point k = (0, 1, 0.5): the conductivity mass is 0.46, and α uses ⟨√m⟩² = 0.50, over 2 bands. Summed over the polar modes, α is 1.25, and with a mean phonon of 13 meV the length √(ħ/2mω) is 24.4 Å. The polaron is bound by 16.2 meV, and its mass is 0.62. With the band's anisotropy, the coupling is taken to add to the polaron's mass as α = 1.68 would in a round band. By direction and band, the masses run from about 0.19 to 1.9 or more, so one mass stands for them only roughly.", "The lowest vibration at Γ, at 17 cm⁻¹, is too near zero to tell whether the crystal would distort.", "With so narrow a calculated gap, ε∞ and a light band's mass can be far off, and the polarons' values with them."]}, "run_times": {"this_property": ["r²SCAN+rVV10 finite-difference Γ-point phonons with their ground state (7 atoms, 6×6×6 k-mesh): 55 s on 16 vCPUs (AMD EPYC).", "r²SCAN DFPT permittivity and Born charges with their ground state (7 atoms, 6×6×6 k-mesh, further k-points of its own for the field's response): 30 s on 16 vCPUs (AMD EPYC).", "r²SCAN+rVV10 single point with band energies, 2 runs (7 atoms, 5×5×5 k-mesh): 10 s (bands at 3 k-points) and 18 s (bands at 56 k-points) on 4 vCPUs (AMD EPYC).", "Together these used 25 vCPU-minutes."]}}